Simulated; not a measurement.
{"material": "amorphous Dy₀.₆Al₀.₄O₀.₉₁N₀.₃₉ on monolayer MoSe₂", "family": "amorphous insulators on monolayer channels", "design": {"channel": "MoSe2", "host": "Dy", "guest": "Al", "share": 0.4, "nitrogen": 0.3}, "what": "one cell of amorphous Dy₀.₆Al₀.₄O₀.₉₁N₀.₃₉", "formula": "Al19Dy28N19O42", "method": "Quenched from the melt with the learned potential PET-MAD, which also gave the vibrations, and relaxed with its cell in r²SCAN (our DFT code). The gap with vibrations is from one snapshot, so its difference from the gap at rest is noisy. A gap is at Γ. It passes over one filled level for every 20 anions, and up to as many empty ones that are spread over fewer than ten atoms. The optical permittivity is from r²SCAN in VASP.", "check_against_measurements": {"summary": "This method failed its check, against 20 barriers for holes by photoemission on MoS₂ and WS₂ of one or more layers. A change of insulator was 1.31 eV off (root mean square), where 0.5 was allowed and predicting no change gives 1.28. The values were 1.0 eV off, and the worst, one each of TiO₂ and ZnO, 2.5 eV. Three changes of channel on silica were 0.95 eV off, against 0.57. Six conduction edges by internal photoemission were from 0.4 eV too low to 1.4 eV too high. These figures are from before hydrogen was tethered to the anions in the melt. The channel's gap, which the barrier for electrons subtracts, is unchecked, as are the density, the permittivity and the bonds.", "properties": {}}, "known_limit": "Where our DFT code holds a lanthanide's 4f shell in the core, it uses pslibrary's PAW files with an added f projector. That projector was set by agreement with VASP, so a repeat in VASP isn't wholly independent.", "caveats": ["The learned potential treated Dy as Y. DFT has Dy with its 4f shell in the core, so the edges leave out any 4f levels.", "By our own rule, a cell is partly crystallised if its cations' strongest Bragg peak is over half a perfect crystal's. Glassy ones have 0.15 to 0.4 of it, and some lie between.", "The hybrid's gaps of these glasses can miss those of real films by about 2 eV either way. Silica's is 9.9 eV against a measured 8.9 (Afanas'ev and Stesmans, 2000)."], "quench_ps": 14.4, "partly_crystallised": false, "density_g_cm3": 6.711, "optical_permittivity_zz": 4.165, "gap_ev": {"r2scan": 2.978, "hse06": 3.759, "dielectric_dependent_pbe0": 4.406, "dielectric_dependent_pbe0_with_vibrations": 4.123}, "cations": {"Al": {"anions_around": 4.0, "median_bond_angstrom": 1.82}, "Dy": {"anions_around": 6.107, "median_bond_angstrom": 2.327}}, "largest_force_left_ev_angstrom": 0.029, "structure_from_learned_potential": {"lattice_angstrom": [[11.477, 0.0, 0.0], [0.0, 11.477, 0.0], [0.0, 0.0, 11.477]], "sites_fractional": [["Dy", 0.9679, 0.8572, 0.7849], ["Al", 0.5782, 0.5345, 0.6436], ["Dy", 0.9456, 0.1248, 0.9851], ["N", 0.1198, 0.7477, 0.0646], ["Al", 0.0509, 0.1397, 0.236], ["O", 0.563, 0.873, 0.288], ["Al", 0.7592, 0.631, 0.2426], ["Dy", 0.4137, 0.6243, 0.8682], ["N", 0.061, 0.9848, 0.1799], ["O", 0.5322, 0.9111, 0.5556], ["O", 0.9041, 0.1896, 0.5696], ["Dy", 0.3283, 0.3881, 0.6359], ["O", 0.0967, 0.9578, 0.6857], ["O", 0.8464, 0.9912, 0.7087], ["O", 0.0173, 0.4639, 0.9066], ["O", 0.2296, 0.5654, 0.6091], ["Dy", 0.7567, 0.3536, 0.5927], ["Dy", 0.9952, 0.6706, 0.4741], ["Al", 0.2163, 0.8217, 0.9383], ["Dy", 0.2848, 0.2033, 0.4161], ["Al", 0.4274, 0.2536, 0.9316], ["Al", 0.5039, 0.7565, 0.5878], ["O", 0.2627, 0.0161, 0.4042], ["N", 0.9794, 0.7022, 0.6616], ["Dy", 0.4769, 0.4604, 0.1426], ["N", 0.1644, 0.6418, 0.3759], ["N", 0.8872, 0.91, 0.99], ["Al", 0.7033, 0.2399, 0.8656], ["Dy", 0.0571, 0.3073, 0.6006], ["O", 0.3317, 0.88, 0.2121], ["N", 0.4029, 0.4282, 0.3269], ["O", 0.54, 0.5906, 0.007], ["N", 0.7647, 0.0016, 0.4291], ["O", 0.1937, 0.196, 0.2386], ["O", 0.2385, 0.5716, 0.9209], ["Dy", 0.1681, 0.8053, 0.2592], ["O", 0.4219, 0.1327, 0.0303], ["Dy", 0.8104, 0.624, 0.7241], ["O", 0.4379, 0.2358, 0.5312], ["Dy", 0.7119, 0.9427, 0.8735], ["Dy", 0.1806, 0.3771, 0.9617], ["O", 0.1659, 0.1908, 0.9752], ["N", 0.7652, 0.283, 0.4003], ["O", 0.1783, 0.3707, 0.7492], ["N", 0.8179, 0.5239, 0.1414], ["Dy", 0.1064, 0.9967, 0.5023], ["Dy", 0.8982, 0.9331, 0.2967], ["O", 0.576, 0.2871, 0.9305], ["O", 0.3417, 0.6224, 0.1569], ["O", 0.6794, 0.482, 0.7451], ["O", 0.3669, 0.3749, 0.0043], ["Al", 0.8581, 0.1411, 0.7073], ["Dy", 0.5048, 0.1222, 0.6766], ["O", 0.4484, 0.7611, 0.7311], ["O", 0.544, 0.9859, 0.806], ["N", 0.9759, 0.2036, 0.8019], ["O", 0.8197, 0.7725, 0.2014], ["O", 0.1758, 0.762, 0.7984], ["N", 0.7004, 0.1969, 0.7116], ["O", 0.4463, 0.5099, 0.7152], ["Dy", 0.2543, 0.0625, 0.0934], ["Al", 0.429, 0.8872, 0.8227], ["Dy", 0.4813, 0.7745, 0.1277], ["O", 0.8251, 0.618, 0.3932], ["Al", 0.219, 0.6165, 0.0683], ["Dy", 0.9622, 0.5941, 0.0425], ["Al", 0.4814, 0.5565, 0.3886], ["N", 0.136, 0.962, 0.9382], ["O", 0.3212, 0.9668, 0.7424], ["O", 0.8091, 0.3427, 0.9127], ["O", 0.0219, 0.8455, 0.403], ["O", 0.1337, 0.4964, 0.1214], ["O", 0.1828, 0.3612, 0.4633], ["Al", 0.2639, 0.6707, 0.5015], ["Dy", 0.2135, 0.4711, 0.3039], ["Al", 0.6805, 0.6022, 0.4465], ["Dy", 0.5672, 0.2976, 0.3724], ["O", 0.7674, 0.8046, 0.7623], ["N", 0.9233, 0.4372, 0.6736], ["O", 0.9814, 0.1074, 0.3719], ["Dy", 0.4105, 0.8957, 0.3947], ["N", 0.6229, 0.3261, 0.1757], ["N", 0.6505, 0.6845, 0.5857], ["O", 0.7446, 0.1206, 0.9584], ["O", 0.9496, 0.2217, 0.1524], ["N", 0.3751, 0.8117, 0.9538], ["Al", 0.7673, 0.8732, 0.0971], ["Al", 0.6481, 0.9966, 0.3149], ["Al", 0.0373, 0.8956, 0.0474], ["Dy", 0.724, 0.8856, 0.5873], ["N", 0.6071, 0.6095, 0.2959], ["O", 0.636, 0.8515, 0.0262], ["O", 0.8324, 0.6177, 0.9104], ["O", 0.3786, 0.2215, 0.787], ["N", 0.5987, 0.4673, 0.5001], ["O", 0.7407, 0.0036, 0.1857], ["Al", 0.9325, 0.365, 0.8205], ["Al", 0.8387, 0.1477, 0.4362], ["N", 0.419, 0.6884, 0.4668], ["O", 0.547, 0.1125, 0.3013], ["Al", 0.2199, 0.862, 0.6909], ["Dy", 0.1072, 0.5739, 0.7506], ["Dy", 0.8111, 0.3458, 0.2192], ["Dy", 0.5992, 0.1498, 0.1043], ["Dy", 0.1827, 0.1127, 0.7919], ["Dy", 0.7034, 0.4956, 0.968], ["O", 0.1818, 0.1584, 0.5861], ["O", 0.2347, 0.8204, 0.546]]}, "structure_after_r2scan": {"lattice_angstrom": [[11.506, -0.113, 0.052], [-0.113, 11.19, 0.057], [0.052, 0.057, 11.535]], "sites_fractional": [["Dy", 0.9724, 0.8596, 0.7867], ["Al", 0.5777, 0.5338, 0.6478], ["Dy", 0.9489, 0.125, 0.9849], ["N", 0.1197, 0.7507, 0.0694], ["Al", 0.0532, 0.1452, 0.2329], ["O", 0.5673, 0.8632, 0.2896], ["Al", 0.7554, 0.627, 0.2434], ["Dy", 0.417, 0.6151, 0.8794], ["N", 0.0606, 0.9869, 0.1784], ["O", 0.5307, 0.9179, 0.5612], ["O", 0.9112, 0.1912, 0.5673], ["Dy", 0.338, 0.3738, 0.6476], ["O", 0.1024, 0.967, 0.6855], ["O", 0.8532, 0.9872, 0.7035], ["O", 0.0215, 0.4642, 0.9035], ["O", 0.2229, 0.5492, 0.6006], ["Dy", 0.7574, 0.3531, 0.5944], ["Dy", 0.9942, 0.6669, 0.4742], ["Al", 0.2134, 0.8223, 0.9367], ["Dy", 0.2805, 0.216, 0.4053], ["Al", 0.4339, 0.2621, 0.9281], ["Al", 0.4996, 0.7574, 0.5889], ["O", 0.2508, 0.0185, 0.394], ["N", 0.9827, 0.7073, 0.6594], ["Dy", 0.4828, 0.457, 0.1518], ["N", 0.1641, 0.6481, 0.3753], ["N", 0.8862, 0.9104, 0.9925], ["Al", 0.7062, 0.2384, 0.8627], ["Dy", 0.0612, 0.3191, 0.5903], ["O", 0.3382, 0.8856, 0.2129], ["N", 0.3975, 0.4153, 0.3332], ["O", 0.5466, 0.5936, 0.0161], ["N", 0.7683, 0.9989, 0.4295], ["O", 0.1979, 0.1992, 0.2257], ["O", 0.2353, 0.5793, 0.921], ["Dy", 0.1694, 0.8198, 0.2653], ["O", 0.4203, 0.1399, 0.0283], ["Dy", 0.8136, 0.6229, 0.7234], ["O", 0.4337, 0.2292, 0.5332], ["Dy", 0.7139, 0.9412, 0.8739], ["Dy", 0.1833, 0.381, 0.963], ["O", 0.1617, 0.192, 0.9742], ["N", 0.7637, 0.2825, 0.4033], ["O", 0.1805, 0.3615, 0.7546], ["N", 0.8139, 0.5206, 0.1396], ["Dy", 0.1011, 0.0045, 0.5024], ["Dy", 0.8988, 0.9325, 0.2954], ["O", 0.5832, 0.2918, 0.9309], ["O", 0.3406, 0.6145, 0.1566], ["O", 0.6796, 0.4789, 0.7457], ["O", 0.3747, 0.39, 0.9923], ["Al", 0.8632, 0.14, 0.7047], ["Dy", 0.4973, 0.1073, 0.6744], ["O", 0.4504, 0.7563, 0.7354], ["O", 0.5456, 0.9842, 0.8139], ["N", 0.9777, 0.2013, 0.8004], ["O", 0.8146, 0.7728, 0.2022], ["O", 0.1742, 0.7658, 0.7959], ["N", 0.7047, 0.1908, 0.7105], ["O", 0.447, 0.5062, 0.7228], ["Dy", 0.2519, 0.0651, 0.0883], ["Al", 0.4288, 0.8836, 0.826], ["Dy", 0.4814, 0.7724, 0.132], ["O", 0.8207, 0.6189, 0.3937], ["Al", 0.2186, 0.6214, 0.069], ["Dy", 0.9632, 0.5918, 0.0418], ["Al", 0.4778, 0.5468, 0.3965], ["N", 0.1306, 0.9632, 0.9338], ["O", 0.3288, 0.9717, 0.7411], ["O", 0.8129, 0.3438, 0.908], ["O", 0.0188, 0.8478, 0.4058], ["O", 0.1304, 0.4962, 0.1184], ["O", 0.1476, 0.3537, 0.4253], ["Al", 0.2628, 0.6689, 0.5015], ["Dy", 0.2128, 0.4795, 0.2945], ["Al", 0.676, 0.6004, 0.4474], ["Dy", 0.5662, 0.2874, 0.3803], ["O", 0.7655, 0.8015, 0.7647], ["N", 0.9261, 0.4409, 0.6721], ["O", 0.9829, 0.1111, 0.3687], ["Dy", 0.4162, 0.9169, 0.3898], ["N", 0.6189, 0.3121, 0.1814], ["N", 0.648, 0.6856, 0.5854], ["O", 0.7452, 0.1208, 0.9606], ["O", 0.95, 0.2243, 0.1502], ["N", 0.3707, 0.8099, 0.9574], ["Al", 0.7645, 0.8773, 0.0995], ["Al", 0.6509, 0.9916, 0.3195], ["Al", 0.0359, 0.8948, 0.0483], ["Dy", 0.7243, 0.8854, 0.5907], ["N", 0.6032, 0.5966, 0.2969], ["O", 0.6322, 0.8602, 0.0311], ["O", 0.8382, 0.6173, 0.908], ["O", 0.3843, 0.2261, 0.7857], ["N", 0.594, 0.4618, 0.5059], ["O", 0.7387, 0.0094, 0.1888], ["Al", 0.9369, 0.3642, 0.8175], ["Al", 0.8431, 0.1483, 0.4368], ["N", 0.4187, 0.6831, 0.4703], ["O", 0.5335, 0.0933, 0.323], ["Al", 0.2224, 0.869, 0.6892], ["Dy", 0.1103, 0.5756, 0.749], ["Dy", 0.8071, 0.3381, 0.2196], ["Dy", 0.5983, 0.1404, 0.0982], ["Dy", 0.179, 0.1255, 0.7887], ["Dy", 0.7049, 0.494, 0.9677], ["O", 0.1893, 0.1732, 0.5821], ["O", 0.238, 0.8216, 0.5481]]}, "run_times": ["r²SCAN and HSE06 on the channel in our DFT code, 2 runs (3 to 12 atoms): 10 to 58 s each on 16 vCPUs (AMD EPYC).", "melt, quench and vibrations of the glass with PET-MAD, 6 runs (108 atoms): 2,510 to 3,052 s each on 4 vCPUs (AMD EPYC).", "r²SCAN relaxation of the glass in our DFT code, 6 runs (108 atoms): 122 to 283 s each on 16 vCPUs (AMD EPYC).", "levels of the glass in our DFT code, once with HSE06 and twice with dielectric-dependent PBE0, 6 runs (108 atoms): 215 to 711 s each on 16 vCPUs (AMD EPYC, Intel Xeon).", "melt and quench of the film with PET-MAD, 16 runs (143 atoms): 2,087 to 2,747 s each on 4 vCPUs (AMD EPYC).", "relaxation of the sheet on the film with PET-MAD and D3, 16 runs (179 atoms): 453 to 645 s each on 4 vCPUs (AMD EPYC).", "r²SCAN+rVV10 relaxation of the stack in our DFT code, 16 runs (179 atoms): 103 to 230 s each on 16 vCPUs (AMD EPYC, Intel Xeon)."]}